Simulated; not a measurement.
{"formula": "Sr2LaIrO6", "space_group": "C2/m", "property": "band gap and magnetic moments under pressure", "method": {"name": "r²SCAN, from cells of slightly less and more volume with the shape and atoms relaxed, at 0 K", "program": "dft", "known_error": "In our tests of r²SCAN on nine mostly stiff crystals without moments, the gap's dE/d ln V was on average 1.0 eV from the measured one and its dE/dP 7 meV per GPa, though a soft crystal's error per GPa can be many times that, and those tests say nothing of a magnet's slopes."}, "notes": ["The remaining notes are on the crystal's structure and ground state.", "The ground state's two gaps alone don't show whether spin–orbit coupling has inverted the bands.", "The magnetic orders were compared without spin–orbit coupling, which is strong on Ir, and can change which is lowest.", "r²SCAN can choose the wrong magnetic order, or give one to a crystal that really has none."], "caution": "Some of these results are doubtful; see the notes after them.", "values": {"gap_slope_with_pressure_meV_per_GPa": -9.6, "gap_slope_with_log_volume_eV": 1.26, "least_direct_gap_slope_with_log_volume_eV": 1.19, "log_moment_slope_with_log_volume": 0.2, "hydrostatic_bulk_modulus_GPa": 131}, "structure": {"cell": {"a": 10.065, "b": 5.94, "c": 6.009, "beta": 124.29}, "sites": [["Sr", "4i", 0.2428, 0, 0.7204], ["La", "2a", 0, 0, 0], ["Ir", "2d", 0, 0.5, 0.5], ["O", "4i", 0.2826, 0, 0.1847], ["O", "8j", 0.0573, 0.265, 0.3303]], "relaxed_in": "r²SCAN", "starting_structure": "a guess, made by putting other elements into a structure that a learned potential had relaxed, and scaling its cell"}, "ground_state": {"method": "r²SCAN", "program": "dft", "energy_above_hull_meV_per_atom": 41, "band_gap_eV": 0.19, "band_gap_with_spin_orbit_eV": 0.29, "magnetic_order": "antiferromagnetic"}, "notes_on_the_results": {"notes": ["With 1% less and more volume (steps of 0.01 in ln V), and the shape and atoms relaxed, in the same magnetic order, the pressure changes by +1.34 and −1.28 GPa, which is a bulk modulus of 131 GPa. Each 1% of volume changes a by 0.33%, b by 0.41% and c by 0.22%, and the angles too.", "The r²SCAN gap changes by −13 meV when squeezed and by +12 meV when stretched, so dE/d ln V is 1.26 eV and dE/dP is −9.6 meV per GPa.", "The least direct gap changes by −12 meV when squeezed and by +12 meV when stretched, so its dE/d ln V is 1.19 eV and its dE/dP is −9.1 meV per GPa.", "The integral of the spin density's size, which is 0.20 μB per atom, changes by −0.20% when squeezed and by +0.20% when stretched, so d ln m/d ln V is 0.20.", "Spin–orbit coupling may invert the bands, and these values, which leave it out, could then be far off.", "The remaining notes are on the crystal's structure and ground state.", "Another structure of this formula, one built by analogy with a form of Sr₂CeIrO₆, in space group P2_1/c, lies 7 meV per atom below the crystal.", "Without a U, the gap in r²SCAN of a compound with moments on an open d shell can be several times too narrow.", "By the formula's charges, its Ir has four 5d electrons, and in an octahedron spin–orbit coupling usually leaves such an ion with no moment (J = 0). So the real crystal may well have no moments on Ir, and no order of them. In our tests K₂OsBr₆ and Ba₂YIrO₆ kept their moments even with the coupling, though both are really non-magnetic (Warzanowski et al., doi:10.1103/PhysRevB.108.125120, 2023; and Hammerath et al., arXiv:1707.06027, 2017)."]}, "run_times": {"this_property": ["r²SCAN relaxation in a fixed cell, 7 runs (20 atoms, 140 k-points, spin-polarised): from 24 s (1 step) to 66 s (6 steps) on 16 vCPUs (Intel Xeon), summing to 5.4 min.", "r²SCAN single point with band energies, 2 runs (20 atoms, 140 k-points, spin-polarised): 43 s (bands at 151 k-points) and 73 s (bands at 150 k-points) on 16 vCPUs (Intel Xeon).", "Together these used 2.0 vCPU-hours."]}}